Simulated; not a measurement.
{"formula": "Ga3O3N", "space_group": "P-6", "property": "band gap", "method": {"name": "HSE06, without phonons or spin–orbit coupling, but for the values that name the coupling", "program": "dft", "known_error": "In our tests on 31 oxides and halides of Zn, Cd, Ga, In, Ge, Sn or Sb, HSE06's gap was nearly always narrower than the measured one, by 0.55 eV on average."}, "caution": "The crystal's structure or ground state is in some doubt; see the notes after the results.", "structure": {"cell": {"a": 8.145, "c": 6.294}, "sites": [["Ga", "3j", 0.2621, 0.0998, 0], ["Ga", "3k", 0.2551, 0.0966, 0.5], ["Ga", "6l", 0.0709, 0.5721, 0.244], ["O", "1a", 0, 0, 0], ["O", "2h", "1/3", "2/3", 0.2698], ["O", "3k", 0.3784, 0.3653, 0.5], ["O", "6l", 0.3347, 0.027, 0.253], ["N", "1b", 0, 0, 0.5], ["N", "3j", 0.0036, 0.6452, 0]], "relaxed_in": "r²SCAN", "starting_structure": "a calculated one from the Alexandria database"}, "values": {"band_gap_eV": 2.67, "gap_type": "direct", "valence_top_at": "Γ", "conduction_bottom_at": "Γ", "least_direct_gap_eV": 2.67, "band_gap_with_spin_orbit_eV": 2.67}, "ground_state": {"method": "r²SCAN", "program": "dft", "energy_above_hull_meV_per_atom": 72, "band_gap_eV": 1.67, "magnetic_order": "none"}, "notes_on_the_results": {"notes": ["Spin–orbit coupling doesn't change the gap in r²SCAN on this structure, and so is taken not to change HSE06's.", "The remaining notes are on the crystal's structure and ground state.", "Another structure of this formula, one from the Materials Project in space group R-3m, lies 23 meV per atom below the crystal."]}, "run_times": {"this_property": ["HSE06 single point with band energies (28 atoms, 36 k-points, bands at 2 k-points): 57 s on 16 vCPUs (AMD EPYC).", "r²SCAN+SOC single point with band energies (28 atoms, 36 k-points, with a search for the band edges over many further k-points): 73 s on 16 vCPUs (AMD EPYC).", "Together these used 35 vCPU-minutes.", "Of these, the runs added for a study of the band edges with spin–orbit coupling (methods run: r²SCAN+SOC) used 19 vCPU-minutes.", "A calculation may also rest on runs that weren't added for it."]}}